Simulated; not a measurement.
{"property": "binding energies and charge levels of a defect pair", "host": "wurtzite GaN", "formula": "GaN", "space_group": "P6_3mc", "defect": "Li on a site of Ga next to an interstitial H", "symbol": "Li_Ga–H_i", "method": "The defects' values and the gaps are calculated by DFT, and not measured. The main ones are the hybrid HSE06's, with r²SCAN's beside them where those were obtained. The program is the DFT code, a plane-wave PAW code, at 420 eV, with one mean-value k-point in each supercell. In every functional the cell is held at r²SCAN's lattice, and the host's sites and the distances between them are r²SCAN's. At each charge r²SCAN relaxed many starts in the small cell (sites, bonds made or broken, spins and random moves), and the best of those in the main cell. HSE06 then relaxed the best few at the charges that might be stable, with further starts where a carrier might settle on one atom. Charged cells have Kumagai and Oba's correction (Phys. Rev. B 89, 195205), by our own code, with the static permittivity. Band edges are the perfect crystal's in the same functional, a hybrid's from a coarse mesh plus r²SCAN's change to a fine one, and they aren't shifted to the measured gap. As a check of the size, r²SCAN's lowest structures were relaxed again in the large cell. There is no spin–orbit coupling, dispersion term or vibrational energy. Each run's spin is collinear and fixed. Open shells with no net spin were tried only on dangling bonds in a covalent crystal, or where some moments had turned over by themselves. Holes on separate anions were mostly tried only with parallel spins, so their net spin is undecided.", "known_error": "Against 60 measured levels of pairs, most of them in Si and none a deep one in an oxide, this method's HSE06 missed by 0.09 eV on average and by at most 0.42, so close levels or spins may be in the wrong order, and 14 of the 60 came out metastable or at or beyond a band's edge. Against 18 measured binding energies HSE06 missed by 0.21 eV on average and by at most 0.74, nearly always binding too strongly. Other functionals' values weren't checked against measurements. Levels in wide-gap oxides and nitrides are probably less sure, since they move with the share of exact exchange. The large cell moved about 95% of r²SCAN's levels and bindings by 0.09 eV or less, though it tends to move a layered host's further. Searching 61 defects again, with three times the random moves, found a lower state in HSE06 for 5 of them, by 0.2 to 0.5 eV, and at 7 of 183 stable charges.", "definitions": "The two parts are nearest neighbours of their kinds of site, and an interstitial lies beside its partner or on an atom beside it. A binding energy is the separate parts' energy less the pair's, so it's positive where they attract. At a fixed charge the parts share it in the cheapest way that their counted states allow, which may leave a hole (h⁺) or an electron (e⁻) to the crystal. At a given Fermi level each has its own stable charge, and electrons come and go at that level. A neutral defect is the lowest of its neutral state and its charged ones with their carriers given to the crystal, at the band's edge or self-trapped. Each charge has the lowest sites, shape and spin that were found for it, so a level may join states on unlike sites. Levels are thermodynamic. Stable charges, structures and unlabelled values are HSE06's. A level at or just beyond an edge is of a localised state, and may lie inside the real gap, above all where HSE06's is too narrow. Another functional's values are for the same charges, from its own valence band, and may lie outside its own gap. They're left out where no such state was obtained in it, or its lowest isn't counted. A state isn't counted if a carrier has over 30% of its weight spread on the far half of the atoms, so shallow, hydrogen-like levels are missing, and such a donor or acceptor shows as charged across the gap. Nor is one in which the host breaks down at an extreme charge, by joining its anions with more holes than the parts bring or by further atoms leaving their sites, though most that have a milder charge's shape do count, as do most pairs with v_O at +2. Such states weren't searched in full. A state's energy is its cell's less the perfect cell's, with its electrons exchanged at the valence band's top and no reservoir for its atoms. Its nearest atoms are in Å from its middle. An atom's moment is the spin in its share of the cell, which can be a neighbour's dangling bond's. A small v is a vacancy.", "notes_with_values_in_HSE06_unless_they_name_another_method": ["Some of these results are doubtful; see the notes after them."], "band_gap_eV": {"HSE06": 3.2, "r2SCAN": 2.35}, "binding_energies": {"at_fixed_charge": [{"reaction": "Li_Ga(0) + H_i(+1) → Li_Ga–H_i(+1)", "binding_eV": {"HSE06": 1.49}}, {"reaction": "Li_Ga(-1) + H_i(+1) → Li_Ga–H_i(0)", "binding_eV": {"HSE06": 2.01, "r2SCAN": 2.07, "r2SCAN_in_the_large_cell": 2.08}}, {"reaction": "Li_Ga(-2) + H_i(+1) → Li_Ga–H_i(-1)", "binding_eV": {"HSE06": 2.63, "r2SCAN": 2.58, "r2SCAN_in_the_large_cell": 2.58}}], "by_fermi_level_in_HSE06": [{"fermi_level": "the valence band's top", "reaction": "Li_Ga(+1) + H_i(+1) + e⁻ → Li_Ga–H_i(+1)", "doubt": "Undecided, since in HSE06 it would move by -0.7 eV with the rearranged states that aren't counted.", "binding_eV": {"HSE06": 1.45}}, {"fermi_level": "mid-gap", "reaction": "Li_Ga(-2) + H_i(+1) → Li_Ga–H_i(-1)", "binding_eV": {"HSE06": 2.63}}, {"fermi_level": "the conduction band's bottom", "reaction": "Li_Ga(-2) + H_i(-1) → Li_Ga–H_i(-1) + 2 e⁻", "binding_eV": {"HSE06": 1.9}}], "between_neutral_defects_in_HSE06": {"binding_eV": {"HSE06": 4.61}, "with_their_carriers_in_the_crystal": ["H_i(+1)"]}}, "stable_charges_in_HSE06": [1, 0, -1], "charge_transition_levels": [{"transition": "(+1/0)", "above_valence_band_eV": {"HSE06": 0.08}, "below_conduction_band_in_HSE06_eV": 3.12}, {"transition": "(0/-1)", "above_valence_band_eV": {"HSE06": 0.55, "r2SCAN": 0.21, "r2SCAN_in_the_large_cell": 0.21}, "below_conduction_band_in_HSE06_eV": 2.65}], "parts_alone": {"Li_Ga": {"stable_charges_in_HSE06": [1, 0, -1, -2], "charge_transition_levels": [{"transition": "(+1/0)", "above_valence_band_eV": {"HSE06": 0.05, "r2SCAN": -0.15, "r2SCAN_in_the_large_cell": -0.08}, "below_conduction_band_in_HSE06_eV": 3.15}, {"transition": "(0/-1)", "above_valence_band_eV": {"HSE06": 0.59, "r2SCAN": 0.26, "r2SCAN_in_the_large_cell": 0.24}, "below_conduction_band_in_HSE06_eV": 2.61}, {"transition": "(-1/-2)", "above_valence_band_eV": {"HSE06": 1.17, "r2SCAN": 0.72, "r2SCAN_in_the_large_cell": 0.72}, "below_conduction_band_in_HSE06_eV": 2.03}]}, "H_i": {"stable_charges_in_HSE06": [1, -1], "charge_transition_levels": [{"transition": "(+1/-1)", "above_valence_band_eV": {"HSE06": 2.83, "r2SCAN": 2.22, "r2SCAN_in_the_large_cell": 2.22}, "below_conduction_band_in_HSE06_eV": 0.37}], "levels_of_metastable_charges_between": [{"transition": "(0/-1)", "above_valence_band_eV": {"HSE06": 2.01, "r2SCAN": 1.48}, "below_conduction_band_in_HSE06_eV": 1.18}]}}, "states": [{"method": "HSE06", "charge": 1, "stable_for_fermi_levels_eV": [0.0, 0.08], "net_spin_μB": 2, "structure": "One H lies between the sites, with 1 N at 1.01 Å. One Li lies 0.93 Å from a 4-fold site of Ga, with 4 N at 1.90 to 2.25 Å, 1 H at 2.01 Å and 3 Ga at 2.55 to 2.59 Å. Those two atoms are 2.01 Å apart. Its largest moments, in μB, are 0.76 on N and 0.74 on N.", "energy_eV": {"HSE06": 3565.174}, "of_which_Kumagai_Oba_correction_eV": 0.07, "nearest_atoms": ["H 0.00 0.08 1.00", "Li 0.00 -0.08 -1.00", "N 0.00 -0.05 2.01", "N 0.00 1.80 -0.74", "N -1.78 -1.09 -0.80", "N 1.78 -1.09 -0.80", "N 0.00 -0.05 -3.25", "Ga 0.00 1.83 2.56", "Ga -1.63 -0.99 2.54", "Ga 1.63 -0.99 2.54", "Ga 0.00 1.85 -2.66", "Ga 1.64 -1.00 -2.79", "Ga -1.64 -1.00 -2.79"], "next_state_found": {"method": "HSE06", "higher_by_eV": {"HSE06": 0.45}, "net_spin_μB": 0, "structure": "One H lies between the sites, with 1 N at 1.01 Å. One Li lies 0.75 Å from a 4-fold site of Ga, with 1 H at 1.87 Å, 4 N at 1.90 to 2.45 Å and 3 Ga at 2.61 to 2.69 Å. Those two atoms are 1.87 Å apart."}}, {"method": "HSE06", "charge": 0, "stable_for_fermi_levels_eV": [0.08, 0.55], "net_spin_μB": 1, "structure": "One H lies between the sites, with 1 N at 1.01 Å. One Li lies 0.80 Å from a 4-fold site of Ga, with 4 N at 1.89 to 2.39 Å, 1 H at 1.91 Å and 3 Ga at 2.59 to 2.69 Å. Those two atoms are 1.91 Å apart. Its largest moments, in μB, are 0.75 on N.", "energy_eV": {"HSE06": 3565.25}, "of_which_Kumagai_Oba_correction_eV": 0, "nearest_atoms": ["H 0.01 0.01 0.95", "Li -0.01 -0.01 -0.95", "N -0.06 -0.03 1.96", "N -0.08 1.87 -0.83", "N 1.59 -1.01 -0.83", "N -1.85 -1.07 -0.88", "N -0.05 -0.03 -3.34", "Ga -0.06 1.85 2.47", "Ga 1.57 -0.98 2.47", "Ga -1.68 -0.97 2.47", "Ga 1.58 -0.99 -2.74", "Ga -0.06 1.86 -2.74", "Ga -1.67 -0.96 -2.85"], "next_state_found": {"method": "HSE06", "higher_by_eV": {"HSE06": 0.12}, "net_spin_μB": 1, "structure": "One Li lies 0.67 Å from a 4-fold site of Ga, with 1 H at 1.80 Å, 3 N at 1.88 to 2.10 Å and 1 Ga at 2.69 Å. One H lies between the sites, with 1 N at 1.01 Å. Those two atoms are 1.80 Å apart. Its largest moments, in μB, are 0.74 on N."}}, {"method": "HSE06", "charge": -1, "stable_for_fermi_levels_eV": [0.55, 3.2], "net_spin_μB": 0, "structure": "One H lies between the sites, with 1 N at 1.01 Å. One Li lies 0.69 Å from a 4-fold site of Ga, with 1 H at 1.82 Å, 3 N at 1.93 Å and 3 Ga at 2.66 Å. Those two atoms are 1.82 Å apart.", "energy_eV": {"HSE06": 3565.796}, "of_which_Kumagai_Oba_correction_eV": 0.254, "nearest_atoms": ["H 0.00 0.00 0.91", "Li 0.00 0.00 -0.91", "N 0.00 0.00 1.92", "N -1.67 -0.96 -0.90", "N 1.67 -0.96 -0.90", "N 0.00 1.92 -0.90", "Ga 0.00 1.88 2.40", "Ga -1.63 -0.94 2.40", "Ga 1.63 -0.94 2.40", "N 0.00 0.00 -3.42", "Ga 1.62 -0.94 -2.80", "Ga -1.62 -0.93 -2.80", "Ga 0.00 1.87 -2.80"], "next_state_found": {"method": "HSE06", "higher_by_eV": {"HSE06": 0.08}, "net_spin_μB": 0, "structure": "One Li lies 0.62 Å from a 4-fold site of Ga, with 1 H at 1.76 Å, 3 N at 1.92 Å and 2 Ga at 2.72 Å. One H lies between the sites, with 1 N at 1.01 Å. Those two atoms are 1.76 Å apart."}}], "search": {"charges_tried": [-3, -2, -1, 0, 1, 2, 3], "r2SCAN_relaxations_in_the_small_cell": 375, "r2SCAN_relaxations_in_the_main_cell": 31, "HSE06_relaxations": 13}, "host_crystal": {"lattice": "relaxed in r²SCAN", "primitive_cell_Å": ["3.1830 0.0000 0.0000", "-1.5915 2.7566 0.0000", "0.0000 0.0000 5.1833"], "atoms_Å": ["Ga 0.0000 1.8377 0.0001", "Ga 1.5915 0.9189 2.5917", "N 0.0000 1.8377 1.9530", "N 1.5915 0.9189 4.5447"], "static_permittivity_in_r2SCAN_xx_yy_zz": [9.6, 9.6, 10.6], "supercells": {"small": {"atoms": 72, "nearest_image_Å": 9.9}, "main": {"atoms": 156, "nearest_image_Å": 12.6, "matrix": [[3, -1, 1], [-2, -3, 2], [1, -2, -2]], "k_point": [0.23, 0.27, 0.25]}, "large": {"atoms": 312, "nearest_image_Å": 16.4}}}, "notes_on_the_results": {"notes_with_values_in_HSE06_unless_they_name_another_method": ["Li_Ga(+1) has another spin within 0.1 eV, so its spin is undecided.", "Li_Ga(+3) has a state in which atoms of the host have joined or left their sites to take the further holes, which isn't counted. It would lie under the less positive charges for a Fermi level below 0.22 eV.", "Li_Ga(+4) has a state in which atoms of the host have joined or left their sites to take the further holes, which isn't counted. It would lie under the less positive charges for a Fermi level below 0.18 eV."]}, "run_times": ["search of many r²SCAN relaxations, four at a time, in the small cell, 11 runs (72 to 73 atoms): 656 to 1,598 s each on 16 vCPUs (AMD EPYC, Intel Xeon).", "r²SCAN relaxation, in the main cell, 32 runs: 49 to 426 s each on 8 vCPUs (AMD EPYC).", "HSE06 band edges, in the primitive cell (4 atoms): 11 s on 32 vCPUs (AMD EPYC).", "r²SCAN band edges, in the primitive cell, 2 runs (4 atoms): 6 to 9 s each on 32 vCPUs (AMD EPYC).", "HSE06 relaxation, in the main cell, 14 runs: 6 to 25 s each on one H100.", "r²SCAN relaxation, in the large cell: 58 s on 32 vCPUs (AMD EPYC).", "r²SCAN relaxation, in the large cell, 3 runs: 6 to 11 s each on one H100."]}